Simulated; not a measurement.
{"formula": "Na5WO4N", "space_group": "Cmc2_1", "property": "surface energy and band edges", "of": {"face": "(1 1 1)", "terminations": ["half a plane of Na, with Na at 0.69 Å beneath it as cut", "half a plane of Na, with Na at 0.40 Å beneath it as cut"]}, "method": {"name": "r²SCAN on a slab", "program": "dft"}, "notes": ["The cut leaves half of one plane on each side, and a face that ends in a whole plane can have very different values.", "The cut breaks 15.1 Na–O (2.24 to 2.52 Å) and 7.5 Na–N (2.38 to 2.95 Å) bonds per nm², for the two new faces together.", "The slab's two sides differ, so its energy and stress are their means, and any pair of numbers is in the order of the terminations.", "The slab is bare and stoichiometric. A learned potential (PET-OMat) chose its cut.", "The values leave out spin–orbit coupling.", "The remaining notes are on the crystal's structure and ground state.", "In a wide-gap oxide of Ti, V, Nb, Ta, Mo or W, the gap in r²SCAN is typically 0 to 15% below the measured edge of absorption, by our tests."], "caution": "Some of these results are doubtful; see the notes after them.", "values": {"mean_surface_energy_J_per_m2": null, "ionisation_energy_eV": null, "electron_affinity_eV": null}, "structure": {"cell": {"a": 9.808, "b": 5.758, "c": 10.557}, "sites": [["Na", "4a", 0, 0.0878, 0], ["Na", "8b", 0.1848, 0.1511, 0.2308], ["Na", "8b", 0.1919, 0.4816, 0.4799], ["W", "4a", 0, 0.2906, 0.7156], ["O", "8b", 0.1354, 0.2221, 0.8459], ["O", "8b", 0.1366, 0.1691, 0.6012], ["N", "4a", 0, 0.4057, 0.1859]], "relaxed_in": "r²SCAN", "starting_structure": "a calculated one from the Materials Project", "slab": {"atoms": 110, "thickness_A": 22.5, "surface_cell": {"a": 5.69, "b": 11.99, "gamma": 76.6}}}, "ground_state": {"method": "r²SCAN", "program": "dft", "energy_above_hull_meV_per_atom": 0, "magnetic_order": "none"}, "notes_on_the_results": {"notes": ["Those differ slightly, which adds to the error of any difference between the runs, and can by itself fail a check.", "As cut, the slab has an electric field inside, from a polar cut or from charge that passes between its sides, and it wasn't relaxed. Another termination of this face needn't have one. Such a field tilts a slab's levels, and makes its energy depend on its thickness. So its figures are unreliable, and none is given as a value."], "on_the_method": {"known_error": "None applies, since it gives no value."}}, "run_times": {"this_property": ["The learned potential PET-OMat, first guess at the structure, which DFT may not use (22 atoms): 8 s on 4 vCPUs (Intel Xeon).", "The learned potential PET-OMat, screening and relaxations of candidate slabs, 4 runs (at most 128 atoms): from 99 s (1 face) to 9.1 min (13 faces) on 16 vCPUs, summing to 16 min.", "r²SCAN relaxation in a fixed cell, 6 runs (6 k-points, cell with vacuum): from 34 s (66 atoms, 6 steps) to 74 s (110 atoms, 5 steps) on 16 vCPUs, summing to 5.0 min.", "r²SCAN single point, 15 runs: from 16 s (66 atoms, 6 k-points, cell with vacuum) to 8.6 min (110 atoms, 50 k-points, cell with vacuum) on 16 vCPUs, summing to 27 min.", "r²SCAN single point, 4 runs (22 atoms): from 10 s to 22 s (both of those: 48 k-points) on 4 vCPUs (AMD EPYC), summing to 67 s.", "r²SCAN single point with band energies, 3 runs (110 atoms, 8 k-points, bands at 18 k-points, cell with vacuum): 1.8 to 2.0 min each on 16 vCPUs (AMD EPYC), summing to 5.6 min.", "r²SCAN single point with band energies, 2 runs (22 atoms, bands at 1 k-point): 9 s (24 k-points) and 12 s (32 k-points) on 4 vCPUs (AMD EPYC).", "HSE06 single point with band energies (22 atoms, 24 k-points, bands at 2 k-points): 25 s on 16 vCPUs (AMD EPYC).", "HSE06 single point, 3 runs (66 atoms, 6 k-points, cell with vacuum): 1.8 to 2.1 min each on 16 vCPUs (AMD EPYC), summing to 5.9 min.", "r²SCAN single point, 2 runs (44 atoms, cell with vacuum): 55 s (16 k-points) and 3.6 min (100 k-points) on 16 vCPUs (AMD EPYC).", "Together these used 17 vCPU-hours.", "These runs were for 6 cuts of its faces together."]}}